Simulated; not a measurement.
{"formula": "Y2Pd3Al", "space_group": "P6_3/mmc", "property": "orbital make-up of the electronic states", "method": {"name": "r²SCAN, with Löwdin's projections of the states", "program": "our DFT code", "known_error": "In our tests on 61 crystals, our DFT code and VASP agreed within 0.05 eV on a centre and 1 point on a share nine times in ten, but another choice of orbitals often changes a share by 10 to 60% of itself, and typically moves a centre by 0.1 eV, or by 0.3 for an early metal's d and 0.7 for a metal's p."}, "notes": ["Our DFT code projects the states on free atoms' orbitals, made orthogonal by Löwdin's method, and our own script averages over energy, so counts and shares are approximate.", "A shell's centre is the mean energy of the middle 80% of its filled states, over all its element's atoms, and its marks are the means around their 10% and 90% points. Its count includes its share of the bonds, so a formally empty shell has one too.", "Energies are from the Fermi level, and states are counted down to −12 eV, or −17 for Y 4d and Al 3p. A shell may have gaps between its marks, so its centre is a mean and needn't be a level. Weight in a distant band can pull a mark far out, and the centre too.", "Densities of states are of both spins, and are converged to about 5%, except beside narrow peaks and in dips. Those at the Fermi level are averaged over about 0.1 eV, so beside a steep edge they take in its tail.", "The rest of the states lies in shells that aren't named, such as most elements' outer s, or in no orbital, as between the atoms. Most metals' empty p shells aren't projected on, so their neighbours' counts and shares take in part of that weight.", "The d shell of Y is wide enough to take in part of the neighbours' states, so its weight in the filled states and at the Fermi level can be too high."], "values": {"filled_shells": {"Y 4d": {"electrons_per_atom": 2.0, "centre_eV": -2.47, "lower_mark_eV": -5.1, "upper_mark_eV": -0.3}, "Pd 4d": {"electrons_per_atom": 9.3, "centre_eV": -3.55, "lower_mark_eV": -4.9, "upper_mark_eV": -2.1}, "Al 3p": {"electrons_per_atom": 2.3, "centre_eV": -2.87, "lower_mark_eV": -5.2, "upper_mark_eV": -0.3}}, "states_at_the_fermi_level_per_eV_per_atom": 0.58, "mean_states_per_eV_per_atom_in_ranges_from_the_fermi_level": {"−1.5 to 0 eV": 0.48, "−0.3 to 0 eV": 0.6, "0 to 0.3 eV": 0.59, "0 to 1.5 eV": 0.83}, "shares_at_the_fermi_level_percent": {"Y 4d": 41, "Al 3p": 25, "Pd 4d": 20, "the rest": 14}, "states_at_the_fermi_level_per_eV_per_atom_of_its_element": {"Y 4d": 0.71, "Pd 4d": 0.24, "Al 3p": 0.87}}, "structure": {"cell": {"a": 5.583, "c": 8.309}, "sites": [["Y", "4f", "1/3", "2/3", 0.0566], ["Pd", "6h", 0.8326, 0.6652, 0.25], ["Al", "2a", 0, 0, 0]], "relaxed_in": "r²SCAN", "starting_structure": "a calculated one from the Alexandria database"}, "ground_state": {"method": "r²SCAN", "program": "our DFT code", "energy_above_hull_meV_per_atom": 49, "magnetic_order": "none"}, "notes_on_the_results": {"notes": ["Within 1.5 eV of the Fermi level the density of states, per eV and atom and averaged over about 0.1 eV, is highest (1.39) at +1.25 eV. Within 1.5 eV of the Fermi level it is lowest (0.36) at −1.10 eV."]}, "run_times": {"this_property": ["Our DFT code, r²SCAN single point with density of states (12 atoms, 320 k-points, 1,568-point k-mesh for the density of states): 18 s on 16 vCPUs (AMD EPYC)."]}}